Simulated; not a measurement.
{"series": "P between the atoms in MgO, at each charge, as a scatterer of heat", "what_changes": "the charge", "about": "These values are gathered from the members' own records, and the series may have further members that aren't given here. A pair of members is compared in the methods that have both. The methods disagree on it if two put it in opposite orders, each by more than any stated margin, and it's otherwise too close to tell if one is within that margin. Signs are counted likewise. A percentage is null where the mean size is within the margin. Agreement between methods doesn't show that they're right.", "quantities": [{"quantity": "the thermal resistivity that 1e20 defects per cm³ add at 300 K, in m K/kW", "methods_and_checks": ["Each value is from VASP's force constants in that method, our T-matrix for one defect, and phono3py's Boltzmann equation, with our own sum over the three lowest branches. HSE06 and PBEsol take part of their force constants from r²SCAN, so the three aren't independent. Scattering by free carriers is left out, and for dopants that give them the measured added resistivity is typically four times r²SCAN's. For other impurities r²SCAN's is typically off by a factor of 1.6, either way. Both missed our pass mark of 1.5. Defects nearly always lower the conductivity, so the tally of signs says little here."], "members": [{"member": "a charge of +3", "r²SCAN": 16.7, "HSE06": 16.9, "PBEsol": 17.8}, {"member": "a charge of −1", "r²SCAN": 15.8, "HSE06": 15.4, "PBEsol": 15.9}], "agreement": {"all methods": {"on_each_member's_sign": {"agree": 2, "disagree": 0}, "on_each_pair's_order": {"agree": 1, "disagree": 0}}, "HSE06 against r²SCAN": {"on_each_member's_sign": {"agree": 2, "disagree": 0}, "on_each_pair's_order": {"agree": 1, "disagree": 0}, "mean_difference": -0.1, "mean_absolute_difference_as_percent_of_the_mean_size": 1.8, "mean_absolute_difference_in_changes_between_members_as_percent_of_their_mean_size": 66.7}, "PBEsol against r²SCAN": {"on_each_member's_sign": {"agree": 2, "disagree": 0}, "on_each_pair's_order": {"agree": 1, "disagree": 0}, "mean_difference": 0.6, "mean_absolute_difference_as_percent_of_the_mean_size": 3.7, "mean_absolute_difference_in_changes_between_members_as_percent_of_their_mean_size": 111.1}}}, {"quantity": "the fall in the conductivity, as a mean over directions, at 300 K with 1e20 defects per cm³, in per cent", "methods_and_checks": ["Each value is from VASP's force constants in that method, our T-matrix for one defect, and phono3py's Boltzmann equation, with our own sum over the three lowest branches. HSE06 and PBEsol take part of their force constants from r²SCAN, so the three aren't independent. Scattering by free carriers is left out, and for dopants that give them the measured added resistivity is typically four times r²SCAN's. For other impurities r²SCAN's is typically off by a factor of 1.6, either way. Both missed our pass mark of 1.5. Defects nearly always lower the conductivity, so the tally of signs says little here."], "members": [{"member": "a charge of +3", "r²SCAN": 45.7, "HSE06": 46.4, "PBEsol": 47.3}, {"member": "a charge of −1", "r²SCAN": 44.3, "HSE06": 44.0, "PBEsol": 44.6}], "agreement": {"margin": 1.0, "all methods": {"on_each_member's_sign": {"agree": 2, "disagree": 0}, "on_each_pair's_order": {"agree": 1, "disagree": 0}}, "HSE06 against r²SCAN": {"on_each_member's_sign": {"agree": 2, "disagree": 0}, "on_each_pair's_order": {"agree": 1, "disagree": 0}, "mean_difference": 0.2, "mean_absolute_difference_as_percent_of_the_mean_size": 1.1, "mean_absolute_difference_in_changes_between_members_as_percent_of_their_mean_size": 71.4}, "PBEsol against r²SCAN": {"on_each_member's_sign": {"agree": 2, "disagree": 0}, "on_each_pair's_order": {"agree": 1, "disagree": 0}, "mean_difference": 0.95, "mean_absolute_difference_as_percent_of_the_mean_size": 2.1, "mean_absolute_difference_in_changes_between_members_as_percent_of_their_mean_size": 92.9}}}]}